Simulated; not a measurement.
{"formula": "Ba2NdSbO6", "space_group": "R-3", "property": "point defect", "of": {"defect": "Ba vacancy"}, "method": {"name": "HSE06 supercell at one k-point, with the atoms held where r²SCAN left them after a search in PBEsol, and corrected for its size", "program": "VASP 6.6.1, with our DFT code for the band gap and the permittivities, and pydefect 0.10.1 for the correction", "known_error": "This sort of defect wasn't checked systematically, but donors' levels deeper than 0.1 eV were 0.3 eV from measured ones on average, and anion vacancies' 0.5 eV; it binds localised holes less deeply than our study in r²SCAN, by up to 2 eV in the widest gaps."}, "notes": ["Charges from +2 to −2 were calculated, in a supercell of 60 atoms whose images lie 10.5 Å apart. There, at one mean-value k-point, away from Γ, VASP relaxed 37 defect structures with PBEsol, and then, with r²SCAN, the best at each charge that the defect held. A relaxation stops, often at its first step in the second functional, once it is predicted to gain under 4 meV more in the first or 8 meV in the second, and that gain is counted. One that runs out of steps may have up to 50 meV left. The size correction (after Kumagai and Oba) uses a static permittivity of 21 to 26 by axis.", "Only the nearest neighbours are listed, so longer bonds may be left out.", "The remaining notes are on the crystal's structure and ground state.", "Nd is calculated as trivalent, with its 4f electrons held in the core, so their moment and levels are left out. Its PAW file is pslibrary's, regenerated with an added f projector that was set by agreement with VASP.", "The gap in r²SCAN is usually too narrow, but the 4f levels that are left out, above all Pr's and Tb's, can really lie inside a wide gap, and make the real one narrower still.", "The ground state's values with spin–orbit coupling are our DFT code's without it, plus the changes that VASP finds in r²SCAN, since our DFT code can't add it with our PAW files that hold 4f electrons in the core."], "caution": "Some of these results are doubtful; see the notes after them.", "values": {"host_band_gap_eV": 5.73, "stable_charges": null, "transition_levels": [{"charges": "+1/-2", "above_valence_band_eV": null, "below_conduction_band_eV": null}]}, "structure": {"cell": {"a": 6.087, "c": 14.798}, "sites": [["Ba", "6c", 0, 0, 0.251], ["Nd", "3a", 0, 0, 0], ["Sb", "3b", 0, 0, 0.5], ["O", "18f", 0.0273, 0.4727, 0.2443]], "relaxed_in": "r²SCAN", "starting_structure": "a calculated one from the Materials Project"}, "ground_state": {"method": "r²SCAN", "program": "our DFT code", "energy_above_hull_meV_per_atom": 0, "magnetic_order_without_4f_moments": "none"}, "notes_on_the_results": {"notes": ["VASP then ran HSE06 on five of the defect's structures and on the perfect cell, with the atoms held. Those are the states that were stable in r²SCAN or might become so, and the hybrid hasn't tested any other charge. The valence-band top is the perfect cell's highest level, moved by r²SCAN's step from its k-point to the true top, and the gap of 5.7 eV is HSE06's by our DFT code. These values leave out spin–orbit coupling, which hardly changes the ground state's gap. The 4f electrons of Nd are held in the core, so any band edge, level or trapping that they would bring is left out.", "The study in r²SCAN has these doubts. The closed shell at a charge of 0 came out unstable beside a stable open one, from whose structure it wasn't started. So a lower form or spin of it may have been missed, and its energy and levels aren't settled. With the Fermi level at the valence-band top, Nd on Ba's site and a distant vacancy of Nd together cost 3.1 eV less, so there this vacancy may turn into such a pair. By this method a hole also traps itself in the perfect crystal, by 0.48 eV, so no more than the rest of its depth binds it to the defect. The hybrid ran only on its structures, so a level beside a charge of 0 isn't settled here either.", "As the Fermi level rises through the gap, the defect's charge seems to go from +1 to −2. (+1/−2) isn't settled, and came out 0.88 eV above the valence-band top and 4.84 eV below the conduction-band bottom. It takes more than one electron at once (negative U), and there the charge 0 lies 0.30 eV higher and −1 lies 0.13 eV higher.", "Counting from the valence-band top, the study from r²SCAN's energies, in the same gap, has (+1/−1) unsettled at 0.71 eV; (−1/−2) at 1.05 eV. That study's energy at a charge of −1 isn't plain r²SCAN's, whose self-interaction tends to spread a carrier. The trapped hole's energy is taken from its orbital, as calculated in the same structure without that carrier. Not all of that study's levels are settled.", "At a charge of −2, its 12 nearest O (at first 2.80 to 3.30 Å away) move about 0.15 Å outwards. At a charge of +1, with one unpaired electron and 93% of the atoms' spin on two O, one O atom nearby moves 1.9 Å, and then has 1 O at 1.36 Å.", "At a charge of +1, HSE06 leaves a force of 1.7 eV/Å, net of any in the perfect cell, on an atom, so that state might gain up to some tenths of an eV by relaxing. With self-interaction taken out, the study in r²SCAN traps a hole 1.05 eV from the valence-band top, at a charge of −1. Methods can differ by half an eV or more on such a carrier, even on one structure.", "At a charge of +2 and 0 at least one starting structure didn't settle, or rearranged the whole cell, and is left out. At a charge of 0 or above, the vacancy's holes can bond the anions around it in many ways. So further starting structures brought those anions together, or moved one towards the empty site. The most promising new structures, if any, were also relaxed in r²SCAN, and count where it finds them clearly lower. A still lower one isn't ruled out.", "HSE06 often makes so wide a gap too narrow, by a few tenths of an eV or, in the widest, by over 2 eV, so levels may lie further from one edge or both than is given, and one just inside the true gap may be missed."]}, "run_times": {"this_property": ["Our DFT code, r²SCAN single point (10 atoms, 4×4×4 k-mesh): 4 s on 4 vCPUs (AMD EPYC).", "Our DFT code, HSE06 single point with band energies (10 atoms, 3×3×3 k-mesh, bands at 1 k-point): 17 s on 16 vCPUs (Intel Xeon).", "Our DFT code, r²SCAN single point with band energies (10 atoms, 5×5×5 k-mesh, bands at 4 k-points): 8 s on 4 vCPUs (Intel Xeon).", "Our DFT code, r²SCAN DFPT Γ-point phonons, permittivity and Born charges with their ground state (10 atoms, 4×4×4 k-mesh, 4×4×4 k-mesh for the field's response in a reduced basis, 8×8×8 k-mesh for the sum of the electric susceptibility): 2.8 min on 16 vCPUs (AMD EPYC).", "pydefect, finite-size charge corrections, 40 runs: 2 to 4 s each on 4 vCPUs (AMD EPYC), summing to 1.7 min.", "Its runs, timed or not, include those on the perfect crystal, and the semilocal search for the defect's structures."]}}